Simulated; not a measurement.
{"series": "Wurtzites with 4 La on cation sites, in a cell of 48 formula units, stress-free", "what_changes": "the host", "about": "These values are gathered from the members' own records, and the series may have further members that aren't given here. A pair of members is compared in the methods that have both. The methods disagree on it if two put it in opposite orders, each by more than any stated margin, and it's otherwise too close to tell if one is within that margin. Signs are counted likewise. A percentage is null where the mean size is within the margin. Agreement between methods doesn't show that they're right.", "quantities": [{"quantity": "the rock salt phase's energy over the wurtzite phase's, in meV per formula unit", "methods_and_checks": ["DFT, from structures that the learned potential PET-MAD proposed. Each semilocal functional has its own relaxations, and any other method is a single point on those of r²SCAN+rVV10. Rock salt's cations are always quasi-random. The nearest checks against measurements follow, for r²SCAN+rVV10. The dopant's share past which rock salt is lower than wurtzite, against where it first appears in films: 33% off on 4 values (mark 25%). This missed our marks. It's 49% against 35 to 40% in AlScN, 37% against 58% in ZnMgO, and 19% against 30% in AlCrN."], "members": [{"member": "AlN", "r²SCAN+rVV10": 436.3, "r²SCAN": 471.4, "PBEsol": 334.2, "LDA": 329.8, "HSE06": 430.7}, {"member": "GaN", "note": "No value, as the rock salt phase distorted past our own limit of 0.40 Å rms."}, {"member": "Al0.75Sc0.25N", "r²SCAN+rVV10": 281.4, "r²SCAN": 316.1, "PBEsol": 199.0, "LDA": 187.3, "HSE06": 290.3}, {"member": "Al0.67Sc0.33N", "r²SCAN+rVV10": 220.8, "r²SCAN": 255.5, "PBEsol": 150.2, "LDA": 136.3, "HSE06": 233.5}, {"member": "Al0.83Sc0.17N", "r²SCAN+rVV10": 329.8, "r²SCAN": 367.9, "PBEsol": 237.3, "LDA": 228.1, "HSE06": 333.8}, {"member": "Ga0.75Sc0.25N", "note": "Its own record lists a doubt. In r²SCAN, the rock salt phase distorted past our own limit of 0.40 Å rms.", "r²SCAN+rVV10": 422.3, "PBEsol": 390.9, "LDA": 389.0, "HSE06": 477.3}], "agreement": {"margin": 2.0, "all methods": {"on_each_member's_sign": {"agree": 5, "disagree": 0}, "on_each_pair's_order": {"agree": 9, "disagree": 1}}, "PBEsol against r²SCAN+rVV10": {"on_each_member's_sign": {"agree": 5, "disagree": 0}, "on_each_pair's_order": {"agree": 9, "disagree": 1}, "mean_difference": -75.8, "mean_absolute_difference_as_percent_of_the_mean_size": 22.4, "mean_absolute_difference_in_changes_between_members_as_percent_of_their_mean_size": 28.6}, "LDA against r²SCAN+rVV10": {"on_each_member's_sign": {"agree": 5, "disagree": 0}, "on_each_pair's_order": {"agree": 9, "disagree": 1}, "mean_difference": -84.0, "mean_absolute_difference_as_percent_of_the_mean_size": 24.8, "mean_absolute_difference_in_changes_between_members_as_percent_of_their_mean_size": 28.6}, "HSE06 against r²SCAN+rVV10": {"on_each_member's_sign": {"agree": 5, "disagree": 0}, "on_each_pair's_order": {"agree": 9, "disagree": 1}, "mean_difference": 15.0, "mean_absolute_difference_as_percent_of_the_mean_size": 5.1, "mean_absolute_difference_in_changes_between_members_as_percent_of_their_mean_size": 22.7}, "r²SCAN against r²SCAN+rVV10": {"on_each_member's_sign": {"agree": 4, "disagree": 0}, "on_each_pair's_order": {"agree": 6, "disagree": 0}, "mean_difference": 35.6, "mean_absolute_difference_as_percent_of_the_mean_size": 11.2, "mean_absolute_difference_in_changes_between_members_as_percent_of_their_mean_size": 1.5}}}, {"quantity": "the wurtzite phase's gap, in eV", "methods_and_checks": ["DFT, from structures that the learned potential PET-MAD proposed. Each semilocal functional has its own relaxations, and any other method is a single point on those of r²SCAN+rVV10. The gap counts a defect's level. The nearest checks against measurements follow. The HSE06 gap, against AlScN, AlBN, AlYN and ZnMgO films: 12% off on 13 values (mark 10%); the changes are 39% off; 7 of 8 go the right way. This missed our marks."], "members": [{"member": "AlN", "r²SCAN+rVV10": 3.4, "r²SCAN": 3.42, "PBEsol": 2.77, "LDA": 2.91, "HSE06": 4.23}, {"member": "GaN", "r²SCAN+rVV10": 1.88, "r²SCAN": 1.88, "PBEsol": 1.43, "LDA": 1.61, "HSE06": 2.8}, {"member": "Al0.75Sc0.25N", "r²SCAN+rVV10": 2.94, "r²SCAN": 2.97, "PBEsol": 2.55, "LDA": 2.49, "HSE06": 3.77}, {"member": "Al0.67Sc0.33N", "r²SCAN+rVV10": 2.98, "r²SCAN": 3.0, "PBEsol": 2.53, "LDA": 2.55, "HSE06": 3.81}, {"member": "Al0.83Sc0.17N", "r²SCAN+rVV10": 2.89, "r²SCAN": 2.93, "PBEsol": 2.48, "LDA": 2.46, "HSE06": 3.73}, {"member": "Ga0.75Sc0.25N", "r²SCAN+rVV10": 2.22, "r²SCAN": 2.23, "PBEsol": 1.78, "LDA": 1.92, "HSE06": 3.08}], "agreement": {"margin": 0.03, "all methods": {"on_each_member's_sign": {"agree": 6, "disagree": 0}, "on_each_pair's_order": {"agree": 13, "disagree": 0, "too_close_to_tell": 2}}, "r²SCAN against r²SCAN+rVV10": {"on_each_member's_sign": {"agree": 6, "disagree": 0}, "on_each_pair's_order": {"agree": 14, "disagree": 0, "too_close_to_tell": 1}, "mean_difference": 0.02, "mean_absolute_difference_as_percent_of_the_mean_size": 0.7, "mean_absolute_difference_in_changes_between_members_as_percent_of_their_mean_size": 2.6}, "PBEsol against r²SCAN+rVV10": {"on_each_member's_sign": {"agree": 6, "disagree": 0}, "on_each_pair's_order": {"agree": 14, "disagree": 0, "too_close_to_tell": 1}, "mean_difference": -0.462, "mean_absolute_difference_as_percent_of_the_mean_size": 17.0, "mean_absolute_difference_in_changes_between_members_as_percent_of_their_mean_size": 13.4}, "LDA against r²SCAN+rVV10": {"on_each_member's_sign": {"agree": 6, "disagree": 0}, "on_each_pair's_order": {"agree": 14, "disagree": 0, "too_close_to_tell": 1}, "mean_difference": -0.395, "mean_absolute_difference_as_percent_of_the_mean_size": 14.5, "mean_absolute_difference_in_changes_between_members_as_percent_of_their_mean_size": 15.6}, "HSE06 against r²SCAN+rVV10": {"on_each_member's_sign": {"agree": 6, "disagree": 0}, "on_each_pair's_order": {"agree": 15, "disagree": 0}, "mean_difference": 0.852, "mean_absolute_difference_as_percent_of_the_mean_size": 31.3, "mean_absolute_difference_in_changes_between_members_as_percent_of_their_mean_size": 5.5}}}, {"quantity": "the barrier to uniform reversal by the layered hexagonal structure, in meV per formula unit", "methods_and_checks": ["DFT, from structures that the learned potential PET-MAD proposed. Each semilocal functional has its own relaxations, and any other method is a single point on those of r²SCAN+rVV10. A barrier is its top over the starting state, so it leaves out the larger climb from any lower structure on the way. Barriers have no measured values. The nearest checks against measurements follow, for r²SCAN+rVV10. The steepest slope of a uniform reversal's energy against its polarisation, in stress-free cells, against alloy films' coercive fields: 4.0 times as large on 9 values (mark 50%). This missed our marks. In clamped AlScN it's 6 times. Films switch by nuclei and moving walls. That slope's relative changes, against those of coercive fields: the changes are 39% off; 12 of 14 go the right way. This met our marks."], "members": [{"member": "AlN", "r²SCAN+rVV10": 274.6, "r²SCAN": 282.6, "PBEsol": 227.6, "LDA": 230.0, "HSE06": 268.7}, {"member": "GaN", "r²SCAN+rVV10": 435.3, "r²SCAN": 438.1, "PBEsol": 406.9, "LDA": 424.6, "HSE06": 434.7}, {"member": "Al0.75Sc0.25N", "r²SCAN+rVV10": 182.1, "r²SCAN": 190.0, "PBEsol": 138.3, "LDA": 136.4, "HSE06": 177.1}, {"member": "Al0.67Sc0.33N", "r²SCAN+rVV10": 151.6, "r²SCAN": 159.4, "PBEsol": 113.9, "LDA": 111.3, "HSE06": 147.9}, {"member": "Al0.83Sc0.17N", "r²SCAN+rVV10": 209.7, "r²SCAN": 218.3, "PBEsol": 162.9, "LDA": 161.0, "HSE06": 205.4}, {"member": "Ga0.75Sc0.25N", "r²SCAN+rVV10": 257.1, "r²SCAN": 264.6, "PBEsol": 230.2, "LDA": 236.6, "HSE06": 261.1}], "agreement": {"margin": 2.0, "all methods": {"on_each_member's_sign": {"agree": 6, "disagree": 0}, "on_each_pair's_order": {"agree": 14, "disagree": 1}}, "r²SCAN against r²SCAN+rVV10": {"on_each_member's_sign": {"agree": 6, "disagree": 0}, "on_each_pair's_order": {"agree": 15, "disagree": 0}, "mean_difference": 7.1, "mean_absolute_difference_as_percent_of_the_mean_size": 2.8, "mean_absolute_difference_in_changes_between_members_as_percent_of_their_mean_size": 1.8}, "PBEsol against r²SCAN+rVV10": {"on_each_member's_sign": {"agree": 6, "disagree": 0}, "on_each_pair's_order": {"agree": 14, "disagree": 1}, "mean_difference": -38.4, "mean_absolute_difference_as_percent_of_the_mean_size": 15.3, "mean_absolute_difference_in_changes_between_members_as_percent_of_their_mean_size": 9.3}, "LDA against r²SCAN+rVV10": {"on_each_member's_sign": {"agree": 6, "disagree": 0}, "on_each_pair's_order": {"agree": 14, "disagree": 1}, "mean_difference": -35.1, "mean_absolute_difference_as_percent_of_the_mean_size": 13.9, "mean_absolute_difference_in_changes_between_members_as_percent_of_their_mean_size": 15.5}, "HSE06 against r²SCAN+rVV10": {"on_each_member's_sign": {"agree": 6, "disagree": 0}, "on_each_pair's_order": {"agree": 15, "disagree": 0}, "mean_difference": -2.58, "mean_absolute_difference_as_percent_of_the_mean_size": 1.6, "mean_absolute_difference_in_changes_between_members_as_percent_of_their_mean_size": 3.6}}}, {"quantity": "the barrier on the lowest free path found, in meV per formula unit", "methods_and_checks": ["DFT, from structures that the learned potential PET-MAD proposed. Each semilocal functional has its own relaxations, and any other method is a single point on those of r²SCAN+rVV10. A barrier is its top over the starting state, so it leaves out the larger climb from any lower structure on the way. On a free path the rows of atoms needn't reverse in step, so its barrier depends on the cell's size. The main method is r²SCAN+rVV10. The other methods have only the saddle that is highest in the main one. Barriers have no measured values. The nearest checks against measurements follow, for r²SCAN+rVV10. The steepest slope of a uniform reversal's energy against its polarisation, in stress-free cells, against alloy films' coercive fields: 4.0 times as large on 9 values (mark 50%). This missed our marks. In clamped AlScN it's 6 times. Films switch by nuclei and moving walls. That slope's relative changes, against those of coercive fields: the changes are 39% off; 12 of 14 go the right way. This met our marks."], "members": [{"member": "AlN", "r²SCAN+rVV10": 55.9, "r²SCAN": 51.1, "PBEsol": 58.1, "LDA": 60.8, "HSE06": 52.2}, {"member": "GaN", "r²SCAN+rVV10": 88.3, "r²SCAN": 82.0, "PBEsol": 82.8, "LDA": 89.0, "HSE06": 79.6}, {"member": "Al0.75Sc0.25N", "r²SCAN+rVV10": 59.9, "r²SCAN": 56.8, "PBEsol": 56.6, "LDA": 59.3, "HSE06": 55.8}, {"member": "Al0.67Sc0.33N", "r²SCAN+rVV10": 58.4, "r²SCAN": 55.1, "PBEsol": 55.5, "LDA": 58.0, "HSE06": 54.2}, {"member": "Al0.83Sc0.17N", "r²SCAN+rVV10": 55.8, "r²SCAN": 51.3, "PBEsol": 55.8, "LDA": 59.6, "HSE06": 50.5}, {"member": "Ga0.75Sc0.25N", "r²SCAN+rVV10": 74.3, "r²SCAN": 69.4, "PBEsol": 68.2, "LDA": 74.0, "HSE06": 66.6}], "agreement": {"margin": 2.0, "all methods": {"on_each_member's_sign": {"agree": 6, "disagree": 0}, "on_each_pair's_order": {"agree": 9, "disagree": 1, "too_close_to_tell": 5}}, "r²SCAN against r²SCAN+rVV10": {"on_each_member's_sign": {"agree": 6, "disagree": 0}, "on_each_pair's_order": {"agree": 13, "disagree": 0, "too_close_to_tell": 2}, "mean_difference": -4.48, "mean_absolute_difference_as_percent_of_the_mean_size": 6.9, "mean_absolute_difference_in_changes_between_members_as_percent_of_their_mean_size": 9.6}, "PBEsol against r²SCAN+rVV10": {"on_each_member's_sign": {"agree": 6, "disagree": 0}, "on_each_pair's_order": {"agree": 9, "disagree": 1, "too_close_to_tell": 5}, "mean_difference": -2.6, "mean_absolute_difference_as_percent_of_the_mean_size": 5.1, "mean_absolute_difference_in_changes_between_members_as_percent_of_their_mean_size": 26.6}, "LDA against r²SCAN+rVV10": {"on_each_member's_sign": {"agree": 6, "disagree": 0}, "on_each_pair's_order": {"agree": 9, "disagree": 1, "too_close_to_tell": 5}, "mean_difference": 1.35, "mean_absolute_difference_as_percent_of_the_mean_size": 2.7, "mean_absolute_difference_in_changes_between_members_as_percent_of_their_mean_size": 18.8}, "HSE06 against r²SCAN+rVV10": {"on_each_member's_sign": {"agree": 6, "disagree": 0}, "on_each_pair's_order": {"agree": 12, "disagree": 0, "too_close_to_tell": 3}, "mean_difference": -5.62, "mean_absolute_difference_as_percent_of_the_mean_size": 8.6, "mean_absolute_difference_in_changes_between_members_as_percent_of_their_mean_size": 16.8}}}, {"quantity": "the polarisation that reverses by the layered hexagonal structure, in μC/cm²", "methods_and_checks": ["DFT, from structures that the learned potential PET-MAD proposed. Each semilocal functional has its own relaxations, and any other method is a single point on those of r²SCAN+rVV10. The nearest checks against measurements follow, for r²SCAN+rVV10. The polarisation, against the remanent one of AlScN, AlBN, AlYN, AlGdN, GaScN and ZnMgO films: 7% off on 15 values (mark 10%); the changes are 37% off; 6 of 6 go the right way. This met our marks."], "members": [{"member": "AlN", "r²SCAN+rVV10": 127.3, "r²SCAN": 127.0, "PBEsol": 126.1, "LDA": 128.2}, {"member": "GaN", "r²SCAN+rVV10": 126.5, "r²SCAN": 125.8, "PBEsol": 126.0, "LDA": 128.6}, {"member": "Al0.75Sc0.25N", "r²SCAN+rVV10": 110.8, "r²SCAN": 111.0, "PBEsol": 109.2, "LDA": 110.4}, {"member": "Al0.67Sc0.33N", "r²SCAN+rVV10": 104.3, "r²SCAN": 104.7, "PBEsol": 102.5, "LDA": 103.3}, {"member": "Al0.83Sc0.17N", "r²SCAN+rVV10": 116.2, "r²SCAN": 116.2, "PBEsol": 114.8, "LDA": 116.4}, {"member": "Ga0.75Sc0.25N", "r²SCAN+rVV10": 113.1, "r²SCAN": 113.0, "PBEsol": 112.9, "LDA": 114.8}], "agreement": {"margin": 0.3, "all methods": {"on_each_member's_sign": {"agree": 6, "disagree": 0}, "on_each_pair's_order": {"agree": 14, "disagree": 1}}, "r²SCAN against r²SCAN+rVV10": {"on_each_member's_sign": {"agree": 6, "disagree": 0}, "on_each_pair's_order": {"agree": 15, "disagree": 0}, "mean_difference": -0.0833, "mean_absolute_difference_as_percent_of_the_mean_size": 0.2, "mean_absolute_difference_in_changes_between_members_as_percent_of_their_mean_size": 4.3}, "PBEsol against r²SCAN+rVV10": {"on_each_member's_sign": {"agree": 6, "disagree": 0}, "on_each_pair's_order": {"agree": 14, "disagree": 0, "too_close_to_tell": 1}, "mean_difference": -1.12, "mean_absolute_difference_as_percent_of_the_mean_size": 1.0, "mean_absolute_difference_in_changes_between_members_as_percent_of_their_mean_size": 7.0}, "LDA against r²SCAN+rVV10": {"on_each_member's_sign": {"agree": 6, "disagree": 0}, "on_each_pair's_order": {"agree": 14, "disagree": 1}, "mean_difference": 0.583, "mean_absolute_difference_as_percent_of_the_mean_size": 0.9, "mean_absolute_difference_in_changes_between_members_as_percent_of_their_mean_size": 13.6}}}]}